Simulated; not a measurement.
{"formula": "Y6ZnGe2S14", "space_group": "P3", "property": "Raman spectrum", "method": {"name": "harmonic modes at Γ, from force constants, Born charges and Raman tensors by perturbation theory in r²SCAN, with Placzek's formula for a powder's areas at 532 nm and 300 K, off resonance", "program": "The DFT code, with our own scripts for the modes, their symmetries and their areas", "known_error": "In our tests on 40 insulators, half of 110 measured Raman lines were met within 1.4%, and nine in ten within 7%; the line of largest area was the one that is measured strongest in 8 of 10 crystals (whose spectra we took from memory), and no efficiency was set against a measured one."}, "notes": ["Strongest means of largest area. Widths aren't calculated, and a narrow line may stand taller.", "Only a few kinds of bond are examined in naming a mode's motion, so it may also stretch others.", "Stability away from Γ wasn't calculated.", "The remaining notes are on the crystal's structure and ground state.", "The gap in r²SCAN is typically 20 to 30% too narrow, by our tests."], "caution": "Some of these results are doubtful; see the notes after them.", "values": {"lines_allowed_by_symmetry": 44, "strongest_line_cm-1": 370, "strongest_line_percent_of_area": 22, "strongest_line_efficiency_1e-9_per_cm_per_sr": 750, "total_efficiency_1e-9_per_cm_per_sr": 3500, "lines": [{"frequency_cm-1": 56, "symmetry": "A", "area_percent_of_strongest": 5, "kinetic_energy_and_motion": "Y 78%, S 22%"}, {"frequency_cm-1": 60, "symmetry": "A", "area_percent_of_strongest": "<1", "kinetic_energy_and_motion": "Zn 79%"}, {"frequency_cm-1": 83, "symmetry": "E", "area_percent_of_strongest": "<1", "kinetic_energy_and_motion": "Y 46%, S 28%"}, {"frequency_cm-1": 96, "symmetry": "E", "area_percent_of_strongest": 1, "kinetic_energy_and_motion": "Y 62%, S 17%"}, {"frequency_cm-1": 101, "symmetry": "E", "area_percent_of_strongest": "<1", "kinetic_energy_and_motion": "Y 72%"}, {"frequency_cm-1": 105, "symmetry": "A", "area_percent_of_strongest": "<1", "kinetic_energy_and_motion": "Y 82%"}, {"frequency_cm-1": 108, "symmetry": "A", "area_percent_of_strongest": 3, "kinetic_energy_and_motion": "Y 48%, Ge 23%, S 22%"}, {"frequency_cm-1": 110, "symmetry": "E", "area_percent_of_strongest": 4, "kinetic_energy_and_motion": "Y 51%, Ge 19%, S 18%"}, {"frequency_cm-1": 120, "symmetry": "E", "area_percent_of_strongest": "<1", "kinetic_energy_and_motion": "Ge 37%, Y 29%, S 28%"}, {"frequency_cm-1": 124, "symmetry": "E", "area_percent_of_strongest": "<1", "kinetic_energy_and_motion": "Y 78%, S 15%"}, {"frequency_cm-1": 131, "symmetry": "E", "area_percent_of_strongest": 2, "kinetic_energy_and_motion": "Y 48%, Ge 27%, S 23%"}, {"frequency_cm-1": 142, "symmetry": "A", "area_percent_of_strongest": 31, "kinetic_energy_and_motion": "S 64%, Ge 27%"}, {"frequency_cm-1": 144, "symmetry": "E", "area_percent_of_strongest": 19, "kinetic_energy_and_motion": "S 73%, Y 22%"}, {"frequency_cm-1": 156, "symmetry": "A", "area_percent_of_strongest": 4, "kinetic_energy_and_motion": "S 45%, Y 45%"}, {"frequency_cm-1": 157, "symmetry": "E", "area_percent_of_strongest": 5, "kinetic_energy_and_motion": "S 53%, Y 41%"}, {"frequency_cm-1": 162, "symmetry": "A", "area_percent_of_strongest": 2, "kinetic_energy_and_motion": "Y 82%"}, {"frequency_cm-1": 183, "symmetry": "A", "area_percent_of_strongest": 1, "kinetic_energy_and_motion": "Y 51%, S 28%, Ge 19%"}, {"frequency_cm-1": 193, "symmetry": "E", "area_percent_of_strongest": 11, "kinetic_energy_and_motion": "S 66%, Y 16%, Zn 16%"}, {"frequency_cm-1": 193, "symmetry": "A", "area_percent_of_strongest": 6, "kinetic_energy_and_motion": "Y 60%, S 38%"}, {"frequency_cm-1": 196, "symmetry": "A", "area_percent_of_strongest": "<1", "kinetic_energy_and_motion": "S 92%"}, {"frequency_cm-1": 199, "symmetry": "E", "area_percent_of_strongest": 1, "kinetic_energy_and_motion": "S 79%, Y 19%"}, {"frequency_cm-1": 205, "symmetry": "E", "area_percent_of_strongest": 2, "kinetic_energy_and_motion": "S 82%"}, {"frequency_cm-1": 210, "symmetry": "A", "area_percent_of_strongest": 2, "kinetic_energy_and_motion": "S 85%"}, {"frequency_cm-1": 216, "symmetry": "A", "area_percent_of_strongest": 12, "kinetic_energy_and_motion": "S 68%, Y 28%"}, {"frequency_cm-1": 216, "symmetry": "E", "area_percent_of_strongest": 8, "kinetic_energy_and_motion": "S 89%"}, {"frequency_cm-1": 227, "symmetry": "E", "area_percent_of_strongest": 23, "kinetic_energy_and_motion": "S 92%"}, {"frequency_cm-1": 230, "symmetry": "E", "area_percent_of_strongest": 40, "kinetic_energy_and_motion": "S 91%"}, {"frequency_cm-1": 243, "symmetry": "A", "area_percent_of_strongest": 5, "kinetic_energy_and_motion": "S 82%"}, {"frequency_cm-1": 250, "symmetry": "E", "area_percent_of_strongest": 6, "kinetic_energy_and_motion": "S 91%"}, {"frequency_cm-1": 260, "symmetry": "A", "area_percent_of_strongest": "<1", "kinetic_energy_and_motion": "S 83%"}, {"frequency_cm-1": 260, "symmetry": "A", "area_percent_of_strongest": 2, "kinetic_energy_and_motion": "S 87%"}, {"frequency_cm-1": 266, "symmetry": "A", "area_percent_of_strongest": 6, "kinetic_energy_and_motion": "S 86%"}, {"frequency_cm-1": 267, "symmetry": "E", "area_percent_of_strongest": 8, "kinetic_energy_and_motion": "S 87%"}, {"frequency_cm-1": 274, "symmetry": "E", "area_percent_of_strongest": 10, "kinetic_energy_and_motion": "S 87%"}, {"frequency_cm-1": 280, "symmetry": "A", "area_percent_of_strongest": 1, "kinetic_energy_and_motion": "S 93%"}, {"frequency_cm-1": 298, "symmetry": "A", "area_percent_of_strongest": 4, "kinetic_energy_and_motion": "S 94%"}, {"frequency_cm-1": 304, "symmetry": "E", "area_percent_of_strongest": 5, "kinetic_energy_and_motion": "S 94%"}, {"frequency_cm-1": 310, "symmetry": "E", "area_percent_of_strongest": 3, "kinetic_energy_and_motion": "S 95%"}, {"frequency_cm-1": 369, "symmetry": "A", "area_percent_of_strongest": 95, "kinetic_energy_and_motion": "S 99%; stretches Ge–S"}, {"frequency_cm-1": 370, "symmetry": "A", "area_percent_of_strongest": 100, "kinetic_energy_and_motion": "S 99%; stretches Ge–S"}, {"frequency_cm-1": 387, "symmetry": "E", "area_percent_of_strongest": 10, "kinetic_energy_and_motion": "S 72%, Ge 28%; stretches Ge–S"}, {"frequency_cm-1": 401, "symmetry": "E", "area_percent_of_strongest": 13, "kinetic_energy_and_motion": "S 70%, Ge 29%; stretches Ge–S"}, {"frequency_cm-1": 420, "symmetry": "A", "area_percent_of_strongest": 3, "kinetic_energy_and_motion": "S 72%, Ge 28%; stretches Ge–S"}, {"frequency_cm-1": 422, "symmetry": "A", "area_percent_of_strongest": 8, "kinetic_energy_and_motion": "S 71%, Ge 28%; stretches Ge–S"}], "optical_modes_by_where_symmetry_allows_them": {"Raman and infrared": "22A + 22E"}, "mean_electronic_permittivity": 6.79}, "structure": {"cell": {"a": 9.746, "c": 5.917}, "sites": [["Y", "3d", 0.1428, 0.3592, 0], ["Y", "3d", 0.3591, 0.2178, 0.5086], ["Zn", "1a", 0, 0, 0.2921], ["Ge", "1b", "1/3", "2/3", 0.4222], ["Ge", "1c", "2/3", "1/3", 0.9335], ["S", "1b", "1/3", "2/3", 0.7943], ["S", "1c", "2/3", "1/3", 0.3043], ["S", "3d", 0.1015, 0.251, 0.5592], ["S", "3d", 0.0963, 0.5727, 0.2647], ["S", "3d", 0.2483, 0.1457, 0.0785], ["S", "3d", 0.5227, 0.0965, 0.7744]], "relaxed_in": "r²SCAN", "starting_structure": "a calculated one from the Materials Project"}, "ground_state": {"method": "r²SCAN", "program": "dft", "energy_above_hull_meV_per_atom": 11, "magnetic_order": "none"}, "notes_on_the_results": {"notes": ["The line at 369 cm⁻¹ is 95% as strong as the strongest, so a small error could make them change places.", "A spectrum might not resolve the strongest and the line at 368.9 cm⁻¹. As one line, they would have an efficiency of 1465 × 10⁻⁹ per cm and steradian, but only vibrations that symmetry makes equal count as one line here.", "In the vibration at 370 cm⁻¹, with the largest move of an atom taken as 0.1 Å, the first-order changes of length include −0.01 to +0.10 Å for Ge–S (2.19 to 2.22 Å long, and changing most at 2.20) and −0.05 to +0.01 Å for Y–S (2.70 to 3.07 Å long, and changing most at 2.89).", "For the three strongest lines, the sites with at least 15% of the kinetic energy are: S4 (67%) and S1 (31%) in the A line at 370 cm⁻¹; S6 (72%) and S2 (26%) in the A line at 369 cm⁻¹; S6 (45%) and S2 (21%) in the E line at 230 cm⁻¹. An element's sites are numbered in the structure's order.", "With a least direct gap of only 2.43 eV in r²SCAN, the Raman strengths are rough, and in our test a gap of 1.2 eV gave ZnO the wrong strongest line. They grow fast as a gap narrows, so any error in the gap shows in them, and a laser of 2.33 eV that is near the real gap, or above it, gives other strengths, by resonance.", "Polar modes are given at their transverse frequencies, with only the Raman area that is scattered within about 15 cm⁻¹ of those. Their longitudinal and oblique waves scatter at other frequencies, up to 434 cm⁻¹, and are left out of the lines, the total and the shares."]}, "run_times": {"this_property": ["r²SCAN DFPT Γ-point phonons, permittivity and Born charges with their ground state (23 atoms, 36 k-points, further k-points of its own for the field's response): 83 s on 16 vCPUs (AMD EPYC).", "r²SCAN DFPT Raman tensors and χ⁽²⁾ with their ground state (23 atoms, 36 k-points, 96-point k-mesh for the density and further k-points of its own for the field's response): 5.3 min on 16 vCPUs (Intel Xeon).", "Together these used 1.8 vCPU-hours."]}}